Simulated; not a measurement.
{"formula": "Rb2S3", "space_group": "Cmc2_1", "property": "surface energy and band edges", "of": {"face": "(1 1 1)", "terminations": ["Rb, with S at 0.11 Å beneath it as cut", "Rb, with S at 0.74 Å and S at 1.28 Å beneath it as cut"]}, "method": {"name": "r²SCAN+rVV10 on a slab", "program": "dft"}, "notes": ["The cut breaks 16.1 Rb–S (3.30 to 4.08 Å) bonds per nm², for the two new faces together.", "The slab's two sides differ, so its energy and stress are their means, and any pair of numbers is in the order of the terminations.", "The slab is bare and stoichiometric. A learned potential (PET-OMat) chose its cut.", "The remaining notes are on the crystal's structure and ground state.", "The gap in r²SCAN+rVV10 is typically 20 to 30% too narrow, by our tests."], "caution": "Some of these results are doubtful; see the notes after them.", "values": {"mean_surface_energy_J_per_m2": null, "ionisation_energy_eV": null, "electron_affinity_eV": null}, "structure": {"cell": {"a": 7.449, "b": 10.387, "c": 7.616}, "sites": [["Rb", "4a", 0, 0.0733, 0], ["Rb", "4a", 0, 0.3957, 0.2258], ["S", "4a", 0, 0.2949, 0.6869], ["S", "8b", 0.2248, 0.3383, 0.8406]], "relaxed_in": "r²SCAN+rVV10", "starting_structure": "a measured one from the Crystallography Open Database", "slab": {"atoms": 50, "thickness_A": 23.7, "surface_cell": {"a": 6.39, "b": 9.94, "gamma": 78.1}}}, "ground_state": {"method": "r²SCAN+rVV10", "program": "dft", "energy_above_hull_meV_per_atom": 0, "magnetic_order": "none"}, "notes_on_the_results": {"notes": ["As cut, the slab has an electric field inside, from a polar cut or from charge that passes between its sides, and it wasn't relaxed. Another termination of this face needn't have one. Such a field tilts a slab's levels, and makes its energy depend on its thickness. So its figures are unreliable, and none is given as a value.", "The remaining notes are on the crystal's structure and ground state.", "Learned potentials relaxed some other structures of this formula and put them higher, and DFT didn't calculate them, so one may still be lower."], "on_the_method": {"known_error": "None applies, since it gives no value."}}, "run_times": {"this_property": ["The learned potential PET-OMat, first guess at the structure, which DFT may not use (10 atoms): 10 s on 4 vCPUs (AMD EPYC).", "The learned potential PET-OMat, screening and relaxations of candidate slabs, 5 runs (at most 128 atoms): from 50 s (1 face) to 4.0 min (15 faces) on 16 vCPUs (Intel Xeon), summing to 8.6 min.", "r²SCAN+rVV10 single point, 17 runs: from 7 s (20 atoms, 32 k-points) to 12 min (100 atoms, 30 k-points, cell with vacuum) on 16 vCPUs, summing to 28 min.", "r²SCAN+rVV10 single point, 5 runs: from 9 s (10 atoms, 45 k-points) to 37 s (30 atoms, 4 k-points, cell with vacuum) on 4 vCPUs (Intel Xeon), summing to 1.9 min.", "r²SCAN+rVV10 single point (20 atoms, 405 k-points): 4 s on one H100 GPU.", "r²SCAN+rVV10 single point, 4 runs: from 7 s (10 atoms, 48 k-points) to 34 s (30 atoms, 12 k-points, cell with vacuum) on 4 vCPUs, summing to 63 s.", "r²SCAN+rVV10 relaxation in a fixed cell (30 atoms, 9 k-points, cell with vacuum, 5 steps): 48 s on 4 vCPUs (AMD EPYC 9R45).", "r²SCAN+rVV10 relaxation in a fixed cell, 5 runs (9 k-points, cell with vacuum): from 14 s (40 atoms, 4 steps) to 29 s (30 atoms, 6 steps) on 16 vCPUs, summing to 2.0 min.", "r²SCAN+rVV10 single point with band energies, 3 runs (40 atoms, bands at 16 k-points, cell with vacuum): from 35 s (9 k-points) to 60 s (12 k-points) on 16 vCPUs, summing to 2.3 min.", "r²SCAN+rVV10 single point with band energies, 2 runs (10 atoms, bands at 1 k-point): 8 s (36 k-points) and 9 s (45 k-points) on 4 vCPUs (Intel Xeon).", "HSE06 single point with band energies (10 atoms, 45 k-points, bands at 3 k-points): 19 s on 16 vCPUs (Intel Xeon).", "HSE06 single point, 3 runs (30 atoms, 4 k-points, cell with vacuum): 39 to 66 s each on 16 vCPUs, summing to 2.4 min.", "Together these used 12 vCPU-hours and 4 s of an H100.", "These runs were for 8 cuts of its faces together."]}}